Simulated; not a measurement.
{"formula": "Ag3SF", "space_group": "C2/m", "property": "spin–orbit splittings at the band edges", "method": {"name": "r²SCAN with spin–orbit coupling", "program": "dft", "known_error": "In our tests on 11 semiconductors with no atom heavier than tellurium, r²SCAN's split-off energies were typically 5% under the measured ones (in Carrier and Wei, arXiv:cond-mat/0403409), while its gaps are usually too narrow, and its spin splittings have had only one test against measurement (Sakano et al., arXiv:1205.3005)."}, "notes": ["The bands, and so the gap, were made self-consistent with spin–orbit coupling, with no atom moved.", "The crystal has an inversion, which with time reversal keeps every level twofold, so no band's spins are split.", "Coordinates of k are in the reciprocal axes of the conventional cell.", "The remaining notes are on the crystal's structure and ground state.", "r²SCAN puts Cu's and Ag's filled d levels too high, so such a compound's gap is typically 0.6 to 1.1 eV too narrow, and can close."], "values": {"r²SCAN_gap_without_the_coupling_eV": 0.08, "r²SCAN_gap_with_the_coupling_eV": 0.07, "valence_top_at": "near k = (0.06, 0, −0.2)", "conduction_bottom_at": "Γ", "valence_spin_splitting_meV": 0, "valence_spin_splitting_coefficient_α_eV_Å": 0, "conduction_spin_splitting_meV": 0, "conduction_spin_splitting_coefficient_α_eV_Å": 0}, "structure": {"cell": {"a": 15.424, "b": 4.608, "c": 5.052, "beta": 106.02}, "sites": [["Ag", "4i", 0.0563, 0, 0.3018], ["Ag", "4i", 0.2459, 0, 0.6946], ["Ag", "4i", 0.4236, 0, 0.1089], ["S", "4i", 0.3875, 0, 0.5741], ["F", "4i", 0.1509, 0, 0.9446]], "relaxed_in": "r²SCAN", "starting_structure": "a calculated one from the Alexandria database"}, "ground_state": {"method": "r²SCAN", "program": "dft", "energy_above_hull_meV_per_atom": 10, "magnetic_order": "none"}, "notes_on_the_results": {"notes": ["Without the coupling, neither edge is a threefold level that lies clear of the other bands, so no split-off energy is given."]}, "run_times": {"this_property": ["r²SCAN+SOC single point with band energies (10 atoms, 96 k-points, with a search for the band edges over many further k-points): 12 s on 16 vCPUs (AMD EPYC)."]}}